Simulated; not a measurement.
{"formula": "Cs4SrH6", "space_group": "R-3c", "property": "effective masses", "method": {"name": "r²SCAN+rVV10 without spin–orbit coupling or phonons, as the bare bands' conductivity masses, averaged over each edge's carriers at 300 K", "program": "The DFT code and BoltzTraP2 26.3.1", "known_error": "In our tests against HSE06 with spin–orbit coupling, r²SCAN's mean masses were 8% off for the electrons of 12 semiconductors and 13% off for the holes of nine, which were mostly too light."}, "notes": ["A carrier's mass is the harmonic mean over directions.", "The distance to the next band is the least at one k-point, among the states within 0.1 eV of the edge.", "Coordinates of k are in the reciprocal axes of the conventional cell.", "The remaining notes are on the crystal's structure and ground state.", "The gap in r²SCAN+rVV10 is typically 20 to 30% too narrow, by our tests."], "values": {"electron_mass_mₑ": 1.3, "electron_masses_by_direction_mₑ": {"in the ab plane": 2.8, "along c": 0.65}, "electron_density_of_states_mass_mₑ": 3.9, "effective_density_of_conduction_states_at_300_K_per_cm3": 1.9e+20, "conduction_bottom_at": "near k = (0.22, 0.22, 0)", "distance_to_the_next_conduction_band_eV": 0.1, "hole_mass_mₑ": 1.7, "hole_masses_by_direction_mₑ": {"in the ab plane": 2.5, "along c": 1.1}, "hole_density_of_states_mass_mₑ": 2.1, "effective_density_of_valence_states_at_300_K_per_cm3": 7.5e+19, "valence_top_at": "Γ", "distance_to_the_next_valence_band_eV": 0.05}, "structure": {"cell": {"a": 11.797, "c": 14.938}, "sites": [["Cs", "6a", 0, 0, 0.25], ["Cs", "18e", 0.3604, 0, 0.25], ["Sr", "6b", 0, 0, 0], ["H", "36f", 0.0198, 0.1783, 0.4029]], "relaxed_in": "r²SCAN+rVV10", "starting_structure": "a calculated one from the Alexandria database"}, "ground_state": {"method": "r²SCAN+rVV10", "program": "dft", "energy_above_hull_meV_per_atom": 34, "magnetic_order": "none"}, "run_times": {"this_property": ["r²SCAN+rVV10 single point with band energies, 6 runs (22 atoms, 3×3×3 k-mesh): from 7 s (bands at 16 k-points) to 47 s (bands at 320 k-points) on 16 vCPUs (Intel Xeon), summing to 2.4 min.", "r²SCAN+rVV10 single point with band energies (22 atoms, 3×3×3 k-mesh, bands at 1 k-point): 16 s on 4 vCPUs (Intel Xeon).", "BoltzTraP2, band interpolation and Boltzmann transport (22 atoms, 10 bands, 459 irreducible k-points): 9 s on 4 vCPUs (AMD EPYC).", "Together these used 40 vCPU-minutes."]}}